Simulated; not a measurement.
{"formula": "MgPd3As", "space_group": "C2/m", "property": "optical response and colour of a metal", "method": {"name": "r²SCAN", "program": "dft", "known_error": "In our tests on 21 metals, its reflectance near 633 nm missed the measured one by 4 percentage points in the median, but by 19 to 28 in copper, TiN and AuAl₂, and in an earlier test by 38 in VN."}, "notes": ["The spectrum is that of independent particles, without local fields or spin–orbit coupling. The free electrons' damping isn't calculated, but taken as 0.1 eV. The transitions between bands are smeared by 0.1 eV, and their lifetimes, which would smooth peaks and dips, are left out.", "A reflectance is a flat surface's at normal incidence, and the colour is that of its mirror reflection in daylight. They and ε are means over polarisations. The film is free-standing and has that mean ε, and the sunlight is AM1.5G. The sphere is far smaller than the wavelength, and a value for a range is a mean over photon energy.", "The lowest plasmon is taken as the first energy at which ε₁ rises through zero with an ε₂ under 2, or under 5 if that zero is sharp. The strongest peak of energy loss can lie far higher. Over 8 eV ε₁ often grazes zero, so the plasmon can be many eV wide, and another zero could have counted. Its energy hasn't been tested against measurement."], "values": {"unscreened_plasma_energy_of_free_electrons_eV": 4.18, "least_unscreened_plasma_energy_over_polarisations_eV": 3.25, "polarisation_of_plasmon_and_onset": "in the direction in which the crystal conducts best", "lowest_plasmon_eV": 14.83, "interband_onset_eV": null, "reflectance_percent": {"450 nm": 55, "550 nm": 58, "633 nm": 62, "650 nm": 62}, "permittivity_at_633_nm": {"ε1": -7.6, "ε2": 20}, "interband_ε2": {"0.5 eV": 68, "0.75 eV": 50, "1 eV": 37, "1.25 eV": 33, "1.5 eV": 30, "2 eV": 19, "3 eV": 11, "5 eV": 5.8}, "plasmonic_quality_−ε1/ε2_at_633_nm": 0.39, "colour_CIELAB": {"L*": 81, "a*": 1, "b*": 3, "C*": 3}, "sunlight_absorbed_by_an_opaque_piece_percent": 37, "daylight_through_a_10_nm_film_percent": 25, "width_of_hyperbolic_range_eV": 0.0, "absorption_of_a_small_sphere_in_water_um2_per_um3": {"400 to 700 nm": 19, "700 to 1350 nm": 4.6}, "mean_interband_ε2_from_800_to_2500_nm": 41}, "structure": {"cell": {"a": 14.623, "b": 3.985, "c": 5.502, "beta": 103.2}, "sites": [["Mg", "4i", 0.4097, 0, 0.2021], ["Pd", "2a", 0, 0, 0], ["Pd", "2c", 0, 0, 0.5], ["Pd", "4i", 0.1968, 0, 0.6546], ["Pd", "4i", 0.397, 0, 0.69], ["As", "4i", 0.1848, 0, 0.1727]], "relaxed_in": "r²SCAN", "starting_structure": "a calculated one from the Alexandria database"}, "ground_state": {"method": "r²SCAN", "program": "dft", "energy_above_hull_meV_per_atom": 28, "magnetic_order": "none"}, "notes_on_the_results": {"notes": ["The free electrons' plasma energy is 4.18 eV (4.8 along b, 4.4 along c and 3.2 perpendicular to the bc plane). The plasmon is given for light polarised in the direction in which the crystal conducts best. That polarisation's ε₁ first rises through zero at 8.58 eV, but with an ε₂ of 3.2 that is too damped to count as a plasmon. With such a loss a zero counts only if its width is under a fifth of its energy, and this one's width is 8.15 eV. The lowest zero that is sharp, or has little loss, is the plasmon at 14.83 eV.", "For light polarised in the direction in which the crystal conducts best, the ε₂ of the transitions between bands is already over 1 at 0.3 eV, the lowest energy that is looked at, so no onset is given. A clear window, in which it stays under 1 just above the plasmon, is looked for only where the plasmon lies under 5 eV.", "At 633 nm, depending on the polarisation, the reflectance runs from 58 to 65%, a contrast of 7 points.", "The absorption of a small sphere of it in water has no strong, clear peak between 0.5 and 5 eV, but rises to 74 μm² per μm³ by 5 eV. The sphere's plasmon needs ε₁ near −3.5 and a small ε₂.", "From 0.99 eV to 1.40 eV, ε₁ is negative for one polarisation and positive for another, and that is the widest of several such stretches. But to count as hyperbolic it has to be larger in size than ε₂ in both, and no such range is 0.05 eV wide. Within that stretch it comes nearest at 1.20 eV, where ε is −13 + 30i at 13° from c and 3.7 + 39i at 26° from a."]}, "run_times": {"this_property": ["r²SCAN single point with independent-particle optics (10 atoms, 405 k-points, 159 bands, k·p interpolation between the k-points): 49 s on 16 vCPUs (AMD EPYC)."]}}